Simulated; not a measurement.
{"material": "amorphous Si₀.₇Al₀.₃O₁.₅₉N₀.₁₈ on monolayer MoS₂", "family": "amorphous insulators on monolayer channels", "design": {"channel": "MoS2", "host": "Si", "guest": "Al", "share": 0.3, "nitrogen": 0.1}, "what": "one periodic stack of amorphous Si₀.₇Al₀.₃O₁.₅₉N₀.₁₈ and monolayer MoS₂, with two interfaces", "formula": "Al14Mo12H8N8O79S24Si33", "method": "A stack is periodic, with one perfect trigonal prismatic sheet of 12 formula units between the two faces of a film of the insulator. The film was melted and quenched alone by the learned potential PET-MAD, with every mass set to 25 u, and four hydrogens on each face, which extra anions balance (two H₂O in an oxide). Restraints kept it within 21 Å, the anions apart, and each hydrogen on an anion near its face. That potential, with D3's dispersion, laid the sheet on the film and set the stack's height. Then r²SCAN+rVV10 relaxed its atoms for up to about eight steps at Γ, and r²SCAN at one other k-point lined up the sheet and the film's middle by the potentials at their atoms. The insulator's edges are medians over 6 cells of the glass alone, which PET-MAD quenched and r²SCAN relaxed. They are from PBE0 with 1/ε∞ of exact exchange, in one snapshot of PET-MAD's zero-point and 300 K vibrations. The sheet is cut from the 2H crystal, as r²SCAN+rVV10 relaxes that. Its edges are the free sheet's in HSE06, each moved as spin–orbit coupling moves r²SCAN's. The code is our DFT code, but for the crystal, the spin–orbit shifts and the glass's ε∞, which are VASP's.", "check_against_measurements": {"summary": "This method failed its check, against 20 barriers for holes by photoemission on MoS₂ and WS₂ of one or more layers. A change of insulator was 1.31 eV off (root mean square), where 0.5 was allowed and predicting no change gives 1.28. The values were 1.0 eV off, and the worst, one each of TiO₂ and ZnO, 2.5 eV. Three changes of channel on silica were 0.95 eV off, against 0.57. Six conduction edges by internal photoemission were from 0.4 eV too low to 1.4 eV too high. These figures are from before hydrogen was tethered to the anions in the melt. The channel's gap, which the barrier for electrons subtracts, is unchecked, as are the density, the permittivity and the bonds.", "properties": {}}, "caveats": ["The barriers rest on the dipoles of the film's faces, which the potential and the assumed amount of hydrogen set, and the standard errors leave that out. The potential feels no long-range field, and nothing keeps a film unpolarised. So a stack's barriers are for the film's middle, between faces whose own can differ by 2 eV. An insulator that is grown on a sheet may meet it quite differently, and its screening of the sheet's gap isn't included.", "A stack has a gap if r²SCAN gives it over 0.3 eV at its one k-point. The others are averaged in, and the mean is unsound if they are the majority.", "By our own rule, a cell is partly crystallised if its cations' strongest Bragg peak is over half a perfect crystal's. Glassy ones have 0.15 to 0.4 of it, and some lie between.", "The hybrid's gaps of these glasses can miss those of real films by about 2 eV either way. Silica's is 9.9 eV against a measured 8.9 (Afanas'ev and Stesmans, 2000).", "The quick quench leaves defects in some films, such as molecules of water, or silicon with under four anions."], "against_photoemission": "This very pair wasn't compared. In the check's SiO₂ on monolayer MoS₂, the insulator's conduction edge over the channel's valence edge is 1.41 eV above one group's measured value. In the check's SiO₂ on multilayer MoS₂, the insulator's conduction edge over the channel's valence edge is 0.97 eV above one group's measured value. Nitrogen moves the valence edge, and this design may miss by another amount.", "this_stack": {"electron_barrier_ev": 3.649, "hole_barrier_ev": 2.351, "r2scan_gap_at_one_k_point_ev": 1.625}, "mean_of_all_stacks": {"electron_barrier_ev": 2.873, "hole_barrier_ev": 3.122, "percent_with_a_gap": 93.75}, "partly_crystallised": false, "strongest_bragg_peak_of_the_cations": 0.235, "closest_pair_across_without_hydrogen": {"atoms": "S–O", "angstrom": 3.03}, "hydrogens_on_no_anion": 0, "oxygens_with_two_or_more_hydrogens": 1, "silicons_with_under_four_anions": 1, "quench_ps": 13.8, "structure_from_learned_potential": {"lattice_angstrom": [[11.0, 0.0, 0.0], [-5.5, 9.526, 0.0], [0.0, 0.0, 27.006]], "sites_fractional": [["Mo", 0.1626, 0.6719, 0.0533], ["S", 0.8284, 0.3381, 0.9956], ["S", 0.8283, 0.3385, 0.1108], ["Mo", 0.3287, 0.0044, 0.0531], ["S", 0.9961, 0.6719, 0.9959], ["S", 0.9956, 0.6718, 0.1109], ["Mo", 0.1631, 0.1718, 0.053], ["S", 0.829, 0.8373, 0.9959], ["S", 0.8278, 0.837, 0.1102], ["Mo", 0.3284, 0.5055, 0.0526], ["S", 0.9967, 0.174, 0.9962], ["S", 0.9937, 0.1726, 0.1094], ["Mo", 0.4948, 0.8382, 0.053], ["S", 0.162, 0.5058, 0.9953], ["S", 0.1627, 0.5059, 0.1107], ["Mo", 0.4955, 0.3377, 0.0528], ["S", 0.1622, 0.0047, 0.9955], ["S", 0.1622, 0.0045, 0.1107], ["Mo", 0.6603, 0.6705, 0.053], ["S", 0.329, 0.3383, 0.9952], ["S", 0.3308, 0.3404, 0.11], ["Mo", 0.8274, 0.0041, 0.0529], ["S", 0.495, 0.6722, 0.9952], ["S", 0.4937, 0.6715, 0.1104], ["Mo", 0.6619, 0.1713, 0.0532], ["S", 0.3286, 0.8382, 0.9955], ["S", 0.3289, 0.8387, 0.1109], ["Mo", 0.8287, 0.5047, 0.0532], ["S", 0.4955, 0.1709, 0.9955], ["S", 0.4952, 0.1715, 0.1105], ["Mo", 0.996, 0.838, 0.0532], ["S", 0.6617, 0.5043, 0.9953], ["S", 0.6612, 0.5045, 0.1106], ["Mo", 0.9957, 0.3408, 0.053], ["S", 0.6619, 0.0051, 0.9955], ["S", 0.6614, 0.0045, 0.1106], ["O", 0.6946, 0.0427, 0.3341], ["Al", 0.306, 0.5152, 0.333], ["O", 0.1047, 0.3046, 0.7545], ["N", 0.6469, 0.609, 0.6323], ["O", 0.2475, 0.0591, 0.6743], ["O", 0.446, 0.6425, 0.8778], ["O", 0.1616, 0.3312, 0.3189], ["O", 0.1066, 0.3032, 0.5339], ["Si", 0.493, 0.778, 0.7407], ["N", 0.3498, 0.7868, 0.4575], ["Si", 0.1957, 0.2742, 0.7936], ["O", 0.4761, 0.8376, 0.2516], ["O", 0.4104, 0.8491, 0.557], ["O", 0.0939, 0.1557, 0.8329], ["O", 0.2147, 0.2074, 0.6006], ["Si", 0.0681, 0.1801, 0.5743], ["Si", 0.5492, 0.7453, 0.263], ["Si", 0.4332, 0.5586, 0.8277], ["O", 0.9993, 0.6899, 0.801], ["O", 0.9334, 0.0572, 0.4629], ["O", 0.6158, 0.5977, 0.4454], ["O", 0.4449, 0.649, 0.7787], ["N", 0.8954, 0.7444, 0.4402], ["O", 0.1484, 0.0908, 0.2838], ["Si", 0.0391, 0.8213, 0.406], ["N", 0.8355, 0.7285, 0.5535], ["O", 0.431, 0.3009, 0.6618], ["O", 0.6054, 0.9341, 0.8688], ["O", 0.1395, 0.5178, 0.4714], ["O", 0.5041, 0.0514, 0.5021], ["Si", 0.0339, 0.0949, 0.2441], ["Si", 0.3517, 0.7, 0.5881], ["Al", 0.0221, 0.4014, 0.7518], ["O", 0.638, 0.7331, 0.2157], ["O", 0.2968, 0.5721, 0.5498], ["Si", 0.2042, 0.6845, 0.6856], ["N", 0.8519, 0.6945, 0.2604], ["N", 0.7691, 0.8996, 0.6184], ["Si", 0.3206, 0.1656, 0.627], ["O", 0.0107, 0.8261, 0.347], ["Si", 0.9021, 0.8786, 0.5897], ["O", 0.5709, 0.2147, 0.7356], ["N", 0.47, 0.3144, 0.4334], ["Si", 0.0938, 0.5911, 0.2997], ["O", 0.6193, 0.8886, 0.4913], ["O", 0.6728, 0.0837, 0.5837], ["O", 0.3234, 0.4265, 0.4777], ["Si", 0.6596, 0.5333, 0.778], ["Si", 0.6674, 0.0159, 0.8165], ["Si", 0.476, 0.893, 0.4967], ["Si", 0.0018, 0.3071, 0.3023], ["O", 0.9818, 0.0642, 0.3642], ["O", 0.749, 0.6398, 0.3559], ["Al", 0.609, 0.452, 0.477], ["Al", 0.9001, 0.6612, 0.4993], ["O", 0.3781, 0.4728, 0.3808], ["Si", 0.9366, 0.0301, 0.8421], ["O", 0.7449, 0.1234, 0.4235], ["O", 0.1856, 0.5699, 0.3418], ["O", 0.389, 0.0383, 0.4039], ["O", 0.7371, 0.1031, 0.6726], ["O", 0.1974, 0.7351, 0.2694], ["Si", 0.7793, 0.0645, 0.6198], ["O", 0.4857, 0.7191, 0.6173], ["Al", 0.6094, 0.4504, 0.664], ["Al", 0.9414, 0.8036, 0.7803], ["O", 0.4012, 0.2761, 0.2386], ["O", 0.187, 0.233, 0.4107], ["Si", 0.793, 0.7951, 0.2436], ["Al", 0.3284, 0.1253, 0.2824], ["Al", 0.4266, 0.2554, 0.7265], ["O", 0.23, 0.6733, 0.6266], ["Si", 0.7424, 0.7007, 0.411], ["Si", 0.3586, 0.8567, 0.2833], ["O", 0.827, 0.0534, 0.8077], ["O", 0.8814, 0.0333, 0.8986], ["O", 0.5614, 0.522, 0.8233], ["Si", 0.0996, 0.9075, 0.6826], ["O", 0.7753, 0.4864, 0.4918], ["O", 0.6695, 0.1671, 0.8188], ["Si", 0.7013, 0.2788, 0.7763], ["O", 0.7733, 0.6811, 0.7596], ["O", 0.0772, 0.704, 0.5054], ["Al", 0.7534, 0.9848, 0.4507], ["Si", 0.8847, 0.6811, 0.3187], ["O", 0.9545, 0.5813, 0.3239], ["O", 0.1395, 0.7867, 0.6889], ["Si", 0.1745, 0.6818, 0.4669], ["Si", 0.0441, 0.0767, 0.423], ["O", 0.3022, 0.2308, 0.7679], ["O", 0.5654, 0.924, 0.772], ["Si", 0.3533, 0.3724, 0.4265], ["O", 0.9471, 0.1781, 0.6098], ["O", 0.7358, 0.8532, 0.4005], ["Al", 0.717, 0.2451, 0.6832], ["O", 0.9866, 0.4423, 0.8113], ["O", 0.1009, 0.5362, 0.7098], ["Si", 0.2128, 0.4537, 0.508], ["O", 0.409, 0.1163, 0.5945], ["O", 0.9458, 0.1567, 0.2724], ["O", 0.925, 0.8824, 0.833], ["Si", 0.4693, 0.2, 0.3908], ["O", 0.9958, 0.0174, 0.5555], ["O", 0.3728, 0.0053, 0.2678], ["Si", 0.7352, 0.1768, 0.3692], ["O", 0.8948, 0.2902, 0.3465], ["Al", 0.7859, 0.9556, 0.3444], ["O", 0.1229, 0.986, 0.4235], ["O", 0.8285, 0.3092, 0.7376], ["O", 0.1499, 0.2041, 0.2047], ["Al", 0.5116, 0.0594, 0.5658], ["O", 0.7126, 0.8377, 0.2928], ["O", 0.8891, 0.5328, 0.8842], ["O", 0.9163, 0.9485, 0.2215], ["O", 0.7412, 0.4388, 0.7979], ["O", 0.3557, 0.201, 0.3422], ["O", 0.6243, 0.238, 0.3674], ["O", 0.5675, 0.4444, 0.7301], ["O", 0.7094, 0.3744, 0.6515], ["O", 0.0277, 0.9171, 0.7322], ["O", 0.4391, 0.6, 0.2884], ["O", 0.5634, 0.4754, 0.5405], ["O", 0.3872, 0.8441, 0.3406], ["O", 0.1438, 0.7518, 0.4118], ["O", 0.0071, 0.8796, 0.6327], ["Al", 0.1726, 0.1863, 0.3436], ["O", 0.2886, 0.4133, 0.8277], ["N", 0.0384, 0.4426, 0.2635], ["Si", 0.6806, 0.5986, 0.5718], ["O", 0.6051, 0.7747, 0.7025], ["O", 0.3585, 0.7638, 0.7121], ["Si", 0.9288, 0.5421, 0.8263], ["Al", 0.339, 0.8654, 0.3987], ["Si", 0.6297, 0.7537, 0.6448], ["H", 0.3228, 0.2732, 0.2188], ["H", 0.4618, 0.3713, 0.2502], ["H", 0.9724, 0.4265, 0.235], ["H", 0.1172, 0.2176, 0.1728], ["H", 0.6806, 0.9615, 0.8931], ["H", 0.4989, 0.7446, 0.8763], ["H", 0.8985, 0.9782, 0.9223], ["H", 0.8871, 0.6126, 0.8979]]}, "structure_after_r2scan": {"lattice_angstrom": [[11.0, 0.0, 0.0], [-5.5, 9.526, 0.0], [0.0, 0.0, 27.006]], "sites_fractional": [["Mo", 0.1629, 0.6885, 0.0524], ["S", 0.8289, 0.3551, 0.9945], ["S", 0.8291, 0.3554, 0.1103], ["Mo", 0.3293, 0.0213, 0.0523], ["S", 0.996, 0.6886, 0.9948], ["S", 0.996, 0.6881, 0.1104], ["Mo", 0.1632, 0.1885, 0.0523], ["S", 0.8288, 0.8533, 0.9952], ["S", 0.828, 0.8533, 0.1099], ["Mo", 0.3289, 0.5218, 0.0519], ["S", 0.9966, 0.1899, 0.9951], ["S", 0.9948, 0.1893, 0.1092], ["Mo", 0.4957, 0.8547, 0.0525], ["S", 0.1624, 0.5223, 0.9941], ["S", 0.1632, 0.5223, 0.1102], ["Mo", 0.4963, 0.3547, 0.052], ["S", 0.1625, 0.0215, 0.9945], ["S", 0.1631, 0.0214, 0.1103], ["Mo", 0.6611, 0.6869, 0.0525], ["S", 0.3293, 0.3547, 0.9942], ["S", 0.3307, 0.3562, 0.1097], ["Mo", 0.8285, 0.0209, 0.0524], ["S", 0.4959, 0.6887, 0.9945], ["S", 0.4943, 0.6873, 0.1101], ["Mo", 0.6629, 0.1881, 0.0524], ["S", 0.3295, 0.8549, 0.9944], ["S", 0.3292, 0.8549, 0.1103], ["Mo", 0.8288, 0.5216, 0.0525], ["S", 0.4963, 0.1877, 0.9944], ["S", 0.4961, 0.1881, 0.1101], ["Mo", 0.9963, 0.8548, 0.0527], ["S", 0.6624, 0.5214, 0.9943], ["S", 0.6619, 0.521, 0.1104], ["Mo", 0.9961, 0.3568, 0.0523], ["S", 0.6628, 0.0213, 0.9946], ["S", 0.6623, 0.021, 0.1104], ["O", 0.6938, 0.0397, 0.3347], ["Al", 0.3055, 0.5113, 0.3337], ["O", 0.1052, 0.3008, 0.7544], ["N", 0.6492, 0.6048, 0.6319], ["O", 0.2468, 0.0559, 0.6744], ["O", 0.4494, 0.6395, 0.8772], ["O", 0.161, 0.3272, 0.3196], ["O", 0.1059, 0.2975, 0.5332], ["Si", 0.4946, 0.7734, 0.7403], ["N", 0.3496, 0.7803, 0.4579], ["Si", 0.1973, 0.2708, 0.7932], ["O", 0.4768, 0.8357, 0.2518], ["O", 0.4088, 0.8438, 0.5576], ["O", 0.097, 0.1508, 0.8323], ["O", 0.2138, 0.206, 0.6016], ["Si", 0.0672, 0.1758, 0.5742], ["Si", 0.549, 0.7427, 0.2638], ["Si", 0.4349, 0.5541, 0.8272], ["O", 0.9999, 0.6852, 0.801], ["O", 0.9328, 0.0524, 0.4638], ["O", 0.6171, 0.5944, 0.4456], ["O", 0.4479, 0.6437, 0.7779], ["N", 0.8967, 0.7412, 0.4397], ["O", 0.1462, 0.0866, 0.2842], ["Si", 0.0409, 0.8185, 0.4059], ["N", 0.8369, 0.7248, 0.5531], ["O", 0.432, 0.2965, 0.6615], ["O", 0.6091, 0.9311, 0.8682], ["O", 0.1371, 0.5111, 0.4705], ["O", 0.5029, 0.0447, 0.502], ["Si", 0.0307, 0.0909, 0.2452], ["Si", 0.3503, 0.6943, 0.5884], ["Al", 0.022, 0.3972, 0.7523], ["O", 0.6371, 0.7288, 0.2166], ["O", 0.2917, 0.5673, 0.5496], ["Si", 0.2051, 0.6816, 0.6864], ["N", 0.8536, 0.6928, 0.2605], ["N", 0.768, 0.8945, 0.6173], ["Si", 0.3193, 0.162, 0.627], ["O", 0.0137, 0.8242, 0.3469], ["Si", 0.9026, 0.8745, 0.5897], ["O", 0.5713, 0.2095, 0.7353], ["N", 0.4686, 0.3094, 0.4342], ["Si", 0.093, 0.586, 0.3009], ["O", 0.619, 0.8824, 0.4924], ["O", 0.6694, 0.0783, 0.5842], ["O", 0.3246, 0.4245, 0.4782], ["Si", 0.6598, 0.5285, 0.7778], ["Si", 0.6703, 0.0124, 0.8156], ["Si", 0.4753, 0.8865, 0.4974], ["Si", 0.0007, 0.3027, 0.3038], ["O", 0.9813, 0.0599, 0.365], ["O", 0.7504, 0.6392, 0.3558], ["Al", 0.6098, 0.4482, 0.4768], ["Al", 0.9016, 0.6576, 0.4988], ["O", 0.3779, 0.4681, 0.3812], ["Si", 0.9391, 0.027, 0.8417], ["O", 0.7427, 0.1173, 0.4244], ["O", 0.1834, 0.5635, 0.3431], ["O", 0.3886, 0.0331, 0.4037], ["O", 0.7364, 0.0967, 0.6728], ["O", 0.1979, 0.7295, 0.2705], ["Si", 0.7774, 0.0589, 0.6195], ["O", 0.4845, 0.7101, 0.6165], ["Al", 0.61, 0.4455, 0.6636], ["Al", 0.9419, 0.799, 0.7808], ["O", 0.3927, 0.2666, 0.238], ["O", 0.186, 0.2293, 0.4114], ["Si", 0.792, 0.792, 0.2446], ["Al", 0.3254, 0.1195, 0.2832], ["Al", 0.4277, 0.2508, 0.7261], ["O", 0.2305, 0.668, 0.6276], ["Si", 0.7434, 0.6981, 0.4111], ["Si", 0.3586, 0.852, 0.2843], ["O", 0.8302, 0.0504, 0.807], ["O", 0.8863, 0.0345, 0.8981], ["O", 0.5615, 0.515, 0.8234], ["Si", 0.0993, 0.9039, 0.683], ["O", 0.7765, 0.4834, 0.4909], ["O", 0.6726, 0.1637, 0.8182], ["Si", 0.7028, 0.2748, 0.7756], ["O", 0.7736, 0.677, 0.7603], ["O", 0.0783, 0.6994, 0.5052], ["Al", 0.7527, 0.9796, 0.4517], ["Si", 0.8863, 0.6793, 0.3189], ["O", 0.9538, 0.5777, 0.3246], ["O", 0.1418, 0.7848, 0.6889], ["Si", 0.1739, 0.676, 0.4665], ["Si", 0.0438, 0.0724, 0.4238], ["O", 0.3043, 0.2281, 0.7676], ["O", 0.5679, 0.9193, 0.7716], ["Si", 0.3527, 0.3681, 0.4271], ["O", 0.945, 0.1735, 0.609], ["O", 0.7355, 0.8501, 0.401], ["Al", 0.7184, 0.2404, 0.6823], ["O", 0.9831, 0.4349, 0.8118], ["O", 0.1018, 0.5342, 0.7112], ["Si", 0.2108, 0.4488, 0.5076], ["O", 0.4054, 0.1107, 0.594], ["O", 0.9428, 0.1512, 0.2743], ["O", 0.9252, 0.8778, 0.8336], ["Si", 0.4683, 0.1954, 0.3914], ["O", 0.9983, 0.0134, 0.5557], ["O", 0.3713, 0.0003, 0.2691], ["Si", 0.7343, 0.1728, 0.3703], ["O", 0.895, 0.286, 0.3485], ["Al", 0.7864, 0.9539, 0.3453], ["O", 0.1242, 0.983, 0.4239], ["O", 0.8299, 0.3058, 0.7368], ["O", 0.144, 0.2016, 0.2054], ["Al", 0.5083, 0.0532, 0.5657], ["O", 0.7126, 0.8348, 0.2936], ["O", 0.8846, 0.5293, 0.8837], ["O", 0.9135, 0.9454, 0.2219], ["O", 0.7421, 0.4345, 0.7973], ["O", 0.3529, 0.1954, 0.343], ["O", 0.6239, 0.2345, 0.3682], ["O", 0.5685, 0.44, 0.7299], ["O", 0.7098, 0.3696, 0.6512], ["O", 0.0289, 0.9136, 0.733], ["O", 0.4381, 0.5983, 0.2893], ["O", 0.5648, 0.4698, 0.5406], ["O", 0.3882, 0.8374, 0.3413], ["O", 0.1445, 0.7478, 0.4117], ["O", 0.0056, 0.8745, 0.6334], ["Al", 0.1716, 0.1823, 0.3443], ["O", 0.2891, 0.4098, 0.8275], ["N", 0.036, 0.437, 0.2646], ["Si", 0.6825, 0.5943, 0.5714], ["O", 0.6055, 0.7705, 0.7016], ["O", 0.3595, 0.7607, 0.7127], ["Si", 0.9271, 0.5369, 0.8261], ["Al", 0.34, 0.8607, 0.3993], ["Si", 0.6296, 0.7482, 0.6439], ["H", 0.3137, 0.2668, 0.2195], ["H", 0.4651, 0.3621, 0.2453], ["H", 0.9644, 0.42, 0.238], ["H", 0.1081, 0.2207, 0.1752], ["H", 0.6846, 0.9619, 0.8924], ["H", 0.5012, 0.7416, 0.8755], ["H", 0.898, 0.9754, 0.9217], ["H", 0.8956, 0.6147, 0.8978]]}, "definitions": "The barrier for holes is the channel's valence edge less the insulator's, and that for electrons is the insulator's conduction edge less the channel's. By our own rule, the glass's valence edge passes over one filled level for every 20 anions, which in oxides usually puts it 0.2 to 0.7 eV under the highest, and with nitrogen can put it further. Its conduction edge passes over up to as many empty levels that are spread over fewer than ten atoms.", "run_times": ["r²SCAN and HSE06 on the channel in our DFT code, 2 runs (3 to 12 atoms): 8 to 30 s each on 16 vCPUs (AMD EPYC, Intel Xeon).", "melt, quench and vibrations of the glass with PET-MAD, 6 runs (119 atoms): 1,341 to 2,160 s each on 4 vCPUs (AMD EPYC, Intel Xeon).", "r²SCAN relaxation of the glass in our DFT code, 6 runs (119 atoms): 107 to 405 s each on 16 vCPUs (AMD EPYC, Intel Xeon).", "levels of the glass in our DFT code, once with HSE06 and twice with dielectric-dependent PBE0, 6 runs (119 atoms): 224 to 442 s each on 16 vCPUs (AMD EPYC, Intel Xeon).", "melt and quench of the film with PET-MAD, 16 runs (142 atoms): 2,195 to 3,516 s each on 4 vCPUs (AMD EPYC).", "relaxation of the sheet on the film with PET-MAD and D3, 16 runs (178 atoms): 545 to 875 s each on 4 vCPUs (AMD EPYC).", "r²SCAN+rVV10 relaxation of the stack in our DFT code, 16 runs (178 atoms): 58 to 179 s each on 16 vCPUs (AMD EPYC, Intel Xeon)."]}